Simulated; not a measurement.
{"formula": "TiO2", "space_group": "I4_1/amd", "property": "point defect", "of": {"defect": "Ba on Ti's site"}, "method": {"name": "HSE06 supercell at one k-point, with the atoms relaxed from where r²SCAN left them after a search in PBEsol, and corrected for its size, with r²SCAN's changes of energy in a larger supercell of 144 atoms", "program": "VASP 6.6.1, with our DFT code for the band gap and the permittivities, and pydefect 0.10.1 for the correction", "known_error": "This sort of defect wasn't checked systematically, but donors' levels deeper than 0.1 eV were 0.3 eV from measured ones on average, and anion vacancies' 0.5 eV; those tests had no larger supercell and no relaxation in the hybrid. This method failed a later check on impurities of many sorts, though it would have passed without the cases in Ge. It missed 11 of 52 measured levels, and we allowed at most a fifth. With each missed one put at a band edge, it was off by 17% of the gap on average, and a guess of mid-gap by 24%. That leaves out 54 more, which it hadn't settled or hadn't been run for. Of the 33 in hosts other than Ge it missed 2, and was off by 9%, against that guess's 24%."}, "notes": ["Charges from +4 to −2 were calculated, in a supercell of 72 atoms whose images lie 9.6 Å apart. There, at one mean-value k-point, away from Γ, VASP relaxed 28 defect structures with PBEsol, and then, with r²SCAN, the best at each charge that the defect held. A relaxation stops, often at its first step in the second functional, once it is predicted to gain under 4 meV more in the first or 8 meV in the second, and that gain is counted. One that runs out of steps may have up to 50 meV left. The size correction (after Kumagai and Oba) uses a static permittivity of 27 to 57 by axis.", "In such a compound of Ti, HSE06's gap may be too wide as well as too narrow, and the levels' depths err with it.", "The remaining notes are on the crystal's structure and ground state.", "The gap in r²SCAN is typically 20 to 30% too narrow, by our tests."], "caution": "Some of these results are doubtful; see the notes after them.", "values": {"host_band_gap_eV": 3.67, "stable_charges": [4, 3, 2, 0, -2], "transition_levels": [{"charges": "+4/+3", "above_valence_band_eV": 0.96, "below_conduction_band_eV": 2.71}, {"charges": "+3/+2", "above_valence_band_eV": 1.35, "below_conduction_band_eV": 2.32}, {"charges": "+2/0", "above_valence_band_eV": 1.48, "below_conduction_band_eV": 2.19}, {"charges": "0/-2", "above_valence_band_eV": 2.24, "below_conduction_band_eV": 1.43}]}, "structure": {"origin_choice": 2, "cell": {"a": 3.778, "c": 9.583}, "sites": [["Ti", "4a", 0, 0.75, 0.125], ["O", "8e", 0, 0.25, 0.0823]], "relaxed_in": "r²SCAN", "starting_structure": "a measured one from the Crystallography Open Database"}, "ground_state": {"method": "r²SCAN", "program": "our DFT code", "energy_above_hull_meV_per_atom": 0, "magnetic_order": "none"}, "notes_on_the_results": {"notes": ["VASP then relaxed the perfect cell and eight of the defect's structures in HSE06, on the same lattice. The perfect cell's atoms moved by up to 0.01 Å, which gained 0.03 eV, and the defect's structures were given the same moves beforehand. The valence-band top is the perfect cell's highest level, moved by r²SCAN's step from its k-point to the true top. The gap of 3.67 eV is HSE06's by our DFT code on r²SCAN's structure, plus the 0.03 eV by which relaxing widened it at the cell's k-point.", "With r²SCAN, VASP also relaxed the states that are stable or nearly so in a larger supercell, of 144 atoms whose images lie 12.2 Å apart, and corrected them likewise. That changed their energies by +0.15 eV at +4, +0.08 eV at +3, +0.06 eV at +2, −0.04 eV at +1, −0.05 eV at 0, −0.19 eV at −1 and +0.11 eV at −2. HSE06 wasn't run in that cell, and its energies at those charges are given the same changes.", "As the Fermi level rises through the gap, the defect's charge goes from +4 to +3, then +2, then 0, then −2. (+4/+3) lies 0.96 eV above the valence-band top and 2.71 eV below the conduction-band bottom. (+3/+2) lies 1.35 eV above the valence-band top and 2.32 eV below the conduction-band bottom. (+2/0) lies 1.48 eV above the valence-band top and 2.19 eV below the conduction-band bottom. It takes more than one electron at once (negative U), and there the charge +1 lies 0.12 eV higher. (0/−2) lies 2.24 eV above the valence-band top and 1.43 eV below the conduction-band bottom. It takes more than one electron at once (negative U), and there the charge −1 lies 0.25 eV higher.", "Counting from the valence-band top, the study from r²SCAN's energies, in HSE06's gap of 3.64 eV on r²SCAN's structure, has (+4/+3) at 0.76 eV; (+3/0) at 1.28 eV; (0/−2) at 2.03 eV.", "At a charge of −2, it has 6 O at 2.35 to 2.53 Å, where Ti had 6 O at 1.93 to 1.98 Å, and lies 0.7 Å off the site, and 2 O atoms have moved 0.9 Å away from the defect's site. At a charge of 0, it has 6 O at 2.38 to 2.89 Å, where Ti had 6 O at 1.93 to 1.98 Å, and lies 1.0 Å off the site, and one O atom has moved 1.5 Å away from the defect's site, and two O have formed a bond of 1.43 Å. At a charge of +2, it has 8 O at 2.55 to 3.02 Å, where Ti had 6 O at 1.93 to 1.98 Å, and lies 1.1 Å off the site, and 2 O atoms have moved 1.3 Å away from the defect's site, and two O have formed a bond of 1.45 Å. At a charge of +3, with one unpaired electron and 90% of the atoms' spin on two O, it has 9 O at 2.54 to 3.05 Å, where Ti had 6 O at 1.93 to 1.98 Å, and lies 1.3 Å off the site, and 2 O atoms have moved 1.4 to 1.5 Å off their sites, and two O have formed a bond of 1.30 Å. At a charge of +4, it has 8 O at 2.52 to 2.97 Å, where Ti had 6 O at 1.93 to 1.98 Å, and lies 1.2 Å off the site, and 2 O atoms have moved 1.4 Å off their sites, and two O have formed a bond of 1.38 Å.", "The defect's own relaxation in HSE06 gained 0.15 eV at +4, 0.09 eV at +3, 0.07 eV at +2, 0.08 eV at +1, 0.07 eV at 0, 0.69 eV at −1 and 0.07 eV at −2.", "The following capture's numbers are only for information, and aren't settled, since one of its two states isn't counted as stable. At a charge of −2 the defect can capture a hole from the valence-band top, which frees 1.98 eV. The atoms then move, by 6.6 amu^½ Å in mass-weighted distance, and give 1.30 eV to phonons, so the emission peaks at 0.68 eV. Of that relaxation, 0.21 eV is the correction for the cell's size, mostly for the ions' polarisation beyond it. The motion and its forces are only those within the cell. By the forces that set off that motion, the phonons' mean energy is 38 meV, and so the Huang–Rhys factor is 34. That makes the band 0.53 eV wide at half its height in the cold, and 0.66 eV at 300 K. The two states' parabolas cross 0.09 eV up, which is the classical barrier to capture without light. Any error in HSE06's gap passes into these energies. This capture is at the level (−1/−2), 1.98 eV above the valence-band top and 1.68 eV below the conduction-band bottom. That isn't among the levels above, since the state at a charge of −1 misses being stable by 0.25 eV where it comes nearest. In that state, with one unpaired electron and 62% of the atoms' spin on one O, it has 6 O at 2.36 to 2.66 Å, where Ti had 6 O at 1.93 to 1.98 Å, and lies 0.8 Å off the site, and 2 O atoms have moved 0.9 to 1.2 Å away from the defect's site.", "At a charge of 0 at least one starting structure didn't settle, or rearranged the whole cell, and is left out.", "This Ba has no valence electron left to give once the defect's charge is −2, so at 0, +2 and +4 the further holes are on the host's atoms. Only the nearest neighbours are listed, so longer bonds may be left out.", "The functionals r²SCAN, HSE06 and DD-RSH-CAM agree that this defect can turn positive (a donor level) or negative (an acceptor level), but not on its charges: in r²SCAN it is stable at a charge of +4, +3, 0 and −2; in HSE06 at +4, +3, +2, 0 and −2; in DD-RSH-CAM at +4, +3, +2, 0, −1 and −2. A level counts here however deep it is, and needn't dope the crystal. Further charges may be stable in r²SCAN. Of the levels that can be compared, (+4/+3) differs most: r²SCAN, HSE06 and DD-RSH-CAM put it 21%, 26% and 25% of the way up their gaps, and differ by 5% of the gap. These results aren't independent: each hybrid starts from r²SCAN's structures and spins and tries no other charge, and r²SCAN takes HSE06's band edges."]}, "run_times": {"this_property": ["Our DFT code, r²SCAN single point (6 atoms, 147 k-points): 3 s on 4 vCPUs (AMD EPYC).", "Our DFT code, HSE06 single point with band energies (6 atoms, 147 k-points, bands at 5 k-points): 23 s on 16 vCPUs (AMD EPYC).", "Our DFT code, r²SCAN single point with band energies (6 atoms, 243 k-points, bands at 4 k-points): 7 s on 4 vCPUs (AMD EPYC).", "Our DFT code, r²SCAN DFPT Γ-point phonons, permittivity and Born charges with their ground state (6 atoms, 200 k-points, further k-points of its own for the field's response): 23 s on 4 vCPUs (Intel Xeon).", "pydefect, finite-size charge corrections, 51 runs: 2 to 3 s each on 4 vCPUs, summing to 2.0 min.", "Its runs, timed or not, include those on the perfect crystal, and the semilocal search for the defect's structures."]}}